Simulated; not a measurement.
{"formula": "HfNbN", "space_group": "P4/nmm", "property": "optical response and colour of a metal", "method": {"name": "r²SCAN", "program": "dft", "known_error": "In our tests on 21 metals, its reflectance near 633 nm missed the measured one by 4 percentage points in the median, but by 19 to 28 in copper, TiN and AuAl₂, and in an earlier test by 38 in VN."}, "notes": ["The spectrum is that of independent particles, without local fields or spin–orbit coupling. The free electrons' damping isn't calculated, but taken as 0.1 eV. The transitions between bands are smeared by 0.1 eV, and their lifetimes, which would smooth peaks and dips, are left out.", "A reflectance is a flat surface's at normal incidence, and the colour is that of its mirror reflection in daylight. They and ε are means over polarisations. The film is free-standing and has that mean ε, and the sunlight is AM1.5G. The sphere is far smaller than the wavelength, and a value for a range is a mean over photon energy. The dip is the lowest clear local minimum from 390 to 750 nm, and its place is only rough.", "The lowest plasmon is taken as the first energy at which ε₁ rises through zero with an ε₂ under 2, or under 5 if that zero is sharp. The strongest peak of energy loss can lie far higher. Over 8 eV ε₁ often grazes zero, so the plasmon can be many eV wide, and another zero could have counted. Its energy hasn't been tested against measurement."], "structure": {"origin_choice": 2, "cell": {"a": 3.285, "c": 7.812}, "sites": [["Hf", "2c", 0.25, 0.25, 0.149], ["Nb", "2c", 0.25, 0.25, 0.5852], ["N", "2c", 0.25, 0.25, 0.8688]], "relaxed_in": "r²SCAN", "starting_structure": "a calculated one from the Alexandria database"}, "values": {"unscreened_plasma_energy_of_free_electrons_eV": 4.56, "least_unscreened_plasma_energy_over_polarisations_eV": 4.33, "polarisation_of_plasmon_and_onset": "none, as they are those of the mean ε", "lowest_plasmon_eV": 15.47, "interband_onset_eV": null, "reflectance_percent": {"450 nm": 32, "550 nm": 49, "633 nm": 63, "650 nm": 64}, "permittivity_at_633_nm": {"ε1": -8.6, "ε2": 13}, "dip_in_reflectance": {"wavelength_nm": 450, "reflectance_percent": 32}, "interband_ε2": {"0.5 eV": 56, "0.75 eV": 45, "1 eV": 42, "1.25 eV": 44, "1.5 eV": 26, "2 eV": 12, "3 eV": 9.3, "5 eV": 11}, "plasmonic_quality_−ε1/ε2_at_633_nm": 0.67, "colour_CIELAB": {"L*": 77, "a*": 7, "b*": 20, "C*": 21}, "sunlight_absorbed_by_an_opaque_piece_percent": 40, "daylight_through_a_10_nm_film_percent": 42, "width_of_hyperbolic_range_eV": 0.0, "absorption_of_a_small_sphere_in_water_um2_per_um3": {"400 to 700 nm": 22, "700 to 1350 nm": 4.3}, "mean_interband_ε2_from_800_to_2500_nm": 42}, "ground_state": {"method": "r²SCAN", "program": "dft", "energy_above_hull_meV_per_atom": 45, "magnetic_order": "none"}, "notes_on_the_results": {"notes": ["The free electrons' plasma energy is 4.56 eV (4.7 across c and 4.3 along c). The mean ε₁ first rises through zero at 2.48 eV, but with an ε₂ of 8.4 that is too damped to count as a plasmon. The lowest zero that is sharp, or has little loss, is the plasmon at 15.47 eV.", "Up to 8 eV, the mean ε₂ of the transitions between bands has a local peak of 12 at 3.9 eV. It is already over 1 at 0.3 eV, the lowest energy that is looked at, so no onset is given. A clear window, in which it stays under 1 just above the plasmon, is looked for only where the plasmon lies under 5 eV.", "At 633 nm, depending on the polarisation, it reflects 66% across c and 58% along c, a contrast of 7 points by the unrounded values.", "Between 0.5 and 5 eV, a small sphere of it in water absorbs with its most prominent peak at 2.35 eV, where its cross-section for each volume is 30 μm² per μm³ and ε is −2.5 + 7.0i for the polarisation that absorbs most. By 5 eV that cross-section has risen further, to 41. The sphere's plasmon needs ε₁ near −3.5 and a small ε₂.", "From 6.00 eV to 6.30 eV, ε₁ is negative for one polarisation and positive for another, and that is the widest of several such stretches. But to count as hyperbolic it has to be larger in size than ε₂ in both, and no such range is 0.05 eV wide. Within that stretch it comes nearest at 6.26 eV, where ε is −0.81 + 9.0i across c and 1.3 + 14i along c."]}, "run_times": {"this_property": ["r²SCAN single point with independent-particle optics (6 atoms, 726 k-points, 363-point k-mesh for the optics, 93 bands, k·p interpolation between the k-points): 41 s on 4 vCPUs (Intel Xeon)."]}}